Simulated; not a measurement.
{"formula": "ScVCo2Sb2", "space_group": "Pmn2_1", "property": "phonon spectrum", "method": {"name": "harmonic phonons by finite displacements in r²SCAN", "program": "The DFT code for the forces and phonopy 4.13 for the interpolation, with our own scripts for the force constants and sums", "known_error": "In our tests of r²SCAN on insulators without moments, the highest optical frequency at Γ, without any longitudinal shift, was typically 1.3% from the measured one (91 crystals) and the entropy at 298 K 1.2% (62), with nine in ten within about 6 and 4%, but one soft polar mode was 30% too low."}, "notes": ["The force constants are from frozen waves at 8 distinct wavevectors, on a superlattice that is at least 8 Å across.", "The LO–TO splitting is from Born charges and ε∞ found by perturbation theory with r²SCAN.", "The optical frequencies at Γ are without the shift of the longitudinal modes.", "On a superlattice under 10 Å across the displacements may be off by 5% or more, since it has few of the long waves on which they rest.", "The sums over the modes are given whether or not the crystal survives to each temperature, and leave out anharmonicity and thermal expansion.", "An instability between the calculated wavevectors could be missed, as could a weak one to a uniform strain.", "The Debye temperature is that of a Debye spectrum with the same mean frequency, and can lie far from the usual one, which rests on the sound waves.", "The dispersion's lines are in the reciprocal axes of the conventional cell, and run from Γ up to the wave that doubles the primitive cell. A point with * is interpolated, which is least sure for the lowest branches, and can make a real mode imaginary. At ζ = 0 the longitudinal modes have their shift for that direction. On a superlattice under 10 Å across, a low mode with * can be off by half or more, as one was in our test of HfVGe.", "Wavevectors q are in the reciprocal axes of the conventional cell.", "The values leave out spin–orbit coupling."], "caution": "The crystal's structure or ground state is in some doubt; see the notes after the results.", "structure": {"cell": {"a": 4.186, "b": 8.305, "c": 5.901}, "sites": [["Sc", "2a", 0, 0.1247, 0], ["V", "2a", 0, 0.6245, 0.0271], ["Co", "2a", 0, 0.3886, 0.2783], ["Co", "2a", 0, 0.8507, 0.2396], ["Sb", "2a", 0, 0.1278, 0.4988], ["Sb", "2a", 0, 0.6227, 0.5309]], "relaxed_in": "r²SCAN", "starting_structure": "a calculated one from the Open Quantum Materials Database"}, "values": {"has_imaginary_modes": false, "highest_frequency_cm-1": 336, "optical_frequencies_at_gamma_cm-1": [94, 95, 109, 111, 124, 124, 131, 157, 160, 186, 187, 196, 200, 216, 221, 222, 231, 231, 244, 244, 250, 251, 256, 261, 261, 270, 271, 275, 277, 280, 287, 307, 316], "highest_longitudinal_frequency_at_gamma_cm-1": 336, "frequencies_at_zone_boundary_cm-1": {"q = (0, 1/2, 0)": [57, 65, 65, 71, 100, 106, 109, 111, 127, 133, 135, 140, 190, 195, 205, 215, 217, 221, 226, 230, 230, 244, 245, 246, 249, 255, 261, 269, 270, 275, 277, 280, 280, 291, 310, 336], "q = (0, 0, 1/2)": [74, 74, 78, 78, 121, 121, 126, 126, 146, 146, 169, 169, 190, 190, 202, 202, 205, 205, 229, 229, 230, 230, 240, 240, 243, 243, 258, 258, 267, 267, 275, 275, 299, 299, 315, 315], "q = (0, 1/2, 1/2)": [91, 91, 102, 102, 106, 106, 113, 113, 146, 146, 157, 157, 189, 189, 207, 207, 216, 216, 226, 226, 228, 228, 239, 239, 243, 243, 258, 258, 273, 273, 274, 274, 292, 292, 317, 317], "q = (1/2, 0, 0)": [97, 97, 105, 105, 112, 112, 117, 117, 124, 124, 155, 155, 180, 180, 204, 204, 216, 216, 226, 226, 245, 245, 252, 252, 258, 258, 265, 265, 273, 273, 282, 282, 295, 295, 299, 299], "q = (1/2, 1/2, 0)": [97, 97, 111, 111, 113, 113, 116, 116, 127, 127, 144, 144, 173, 173, 212, 212, 225, 225, 235, 235, 241, 241, 242, 242, 256, 256, 264, 264, 273, 273, 276, 276, 290, 290, 308, 308], "q = (1/2, 0, 1/2)": [106, 106, 116, 116, 125, 125, 126, 126, 153, 153, 164, 164, 185, 185, 198, 198, 214, 214, 224, 224, 230, 230, 244, 244, 255, 255, 263, 263, 273, 273, 280, 280, 282, 282, 299, 299], "q = (1/2, 1/2, 1/2)": [112, 112, 117, 117, 127, 127, 138, 138, 143, 143, 160, 160, 174, 174, 202, 202, 215, 215, 221, 221, 237, 237, 249, 249, 259, 259, 261, 261, 270, 270, 271, 271, 284, 284, 303, 303]}, "dispersion_cm-1": {"(ζ, 0, 0)": {"ζ = 0": [0, 0, 0, 94, 95, 109, 111, 124, 125, 131, 157, 160, 186, 187, 196, 200, 216, 221, 222, 231, 234, 244, 250, 251, 255, 256, 261, 261, 271, 271, 277, 280, 287, 307, 316, 317], "ζ = 1/4*": [60, 68, 99, 99, 105, 111, 120, 122, 122, 133, 139, 141, 176, 184, 213, 219, 220, 223, 226, 231, 232, 237, 243, 252, 256, 258, 262, 265, 268, 272, 273, 281, 288, 301, 311, 313], "ζ = 1/2": [97, 97, 105, 105, 112, 112, 117, 117, 124, 124, 155, 155, 180, 180, 204, 204, 216, 216, 226, 226, 245, 245, 252, 252, 258, 258, 265, 265, 273, 273, 282, 282, 295, 295, 299, 299]}, "(0, ζ, 0)": {"ζ = 0": [0, 0, 0, 95, 97, 109, 111, 124, 124, 131, 157, 160, 187, 195, 196, 200, 216, 221, 222, 231, 232, 244, 246, 250, 251, 257, 261, 270, 271, 275, 277, 280, 281, 290, 307, 336], "ζ = 1/4*": [31, 35, 55, 85, 93, 109, 110, 117, 127, 135, 143, 153, 188, 195, 201, 206, 219, 220, 225, 229, 232, 243, 244, 248, 252, 255, 262, 269, 270, 275, 277, 279, 281, 291, 308, 336], "ζ = 1/2": [57, 65, 65, 71, 100, 106, 109, 111, 127, 133, 135, 140, 190, 195, 205, 215, 217, 221, 226, 230, 230, 244, 245, 246, 249, 255, 261, 269, 270, 275, 277, 280, 280, 291, 310, 336]}, "(0, 0, ζ)": {"ζ = 0": [0, 0, 0, 94, 95, 109, 111, 124, 124, 131, 159, 160, 186, 188, 196, 200, 217, 221, 225, 231, 231, 244, 244, 250, 253, 256, 261, 267, 271, 275, 276, 277, 287, 304, 316, 321], "ζ = 1/4*": [41, 42, 81, 92, 102, 113, 120, 125, 128, 134, 162, 164, 186, 189, 200, 204, 211, 223, 224, 229, 232, 238, 242, 245, 248, 250, 257, 263, 263, 274, 275, 276, 295, 302, 314, 319], "ζ = 1/2": [74, 74, 78, 78, 121, 121, 126, 126, 146, 146, 169, 169, 190, 190, 202, 202, 205, 205, 229, 229, 230, 230, 240, 240, 243, 243, 258, 258, 267, 267, 275, 275, 299, 299, 315, 315]}}, "density_of_states": {"bin_width_cm-1": 20, "percent_of_modes": [0, 0, 1, 2, 4, 10, 9, 7, 3, 4, 9, 12, 13, 15, 7, 5, 1]}, "mean_frequency_cm-1": 205, "mean_frequency_by_element_cm-1": {"Sc": 239, "V": 228, "Co": 223, "Sb": 158}, "debye_temperature_of_the_mean_frequency_K": 393, "widest_gap_cm-1": 0, "zero_point_energy_meV_per_atom": 38.1, "vibrational_free_energy_meV_per_atom": {"50 K": 38, "100 K": 36, "200 K": 21, "298 K": -3, "600 K": -120, "1000 K": -334}, "vibrational_entropy_J_per_K_mol_atoms": {"50 K": 1.7, "100 K": 7.5, "200 K": 19.4, "298 K": 28.2, "600 K": 44.8, "1000 K": 57.4}, "isochoric_heat_capacity_J_per_K_mol_atoms": {"50 K": 4.4, "100 K": 13.0, "200 K": 20.6, "298 K": 22.8, "600 K": 24.4, "1000 K": 24.7}, "isochoric_specific_heat_at_298_K_J_per_g_K": 0.3, "mean_on_site_force_constant_N_per_m": {"Sc": 160, "V": 165, "Co": 187, "Sb": 207}, "rms_displacement_along_one_axis_at_298_K_Å": {"Sc": 0.069, "V": 0.067, "Co": 0.066, "Sb": 0.064}, "rms_displacement_along_one_axis_at_0_K_Å": {"Sc": 0.042, "V": 0.04, "Co": 0.038, "Sb": 0.032}, "rms_displacement_by_axis_at_298_K_Å": {"Sc": {"a": 0.068, "b": 0.071, "c": 0.067}, "V": {"a": 0.07, "b": 0.064, "c": 0.067}, "Co": {"a": 0.066, "b": 0.067, "c": 0.065}, "Sb": {"a": 0.064, "b": 0.065, "c": 0.063}}}, "ground_state": {"method": "r²SCAN", "program": "dft", "energy_above_hull_meV_per_atom": 0, "magnetic_order": "none"}, "notes_on_the_results": {"notes": ["The zone's boundary is listed only where a wave doubles the cell. The softest mode there has 56% of its kinetic energy on Sb, 24% on Co and 14% on V, and moves the atoms mostly along c.", "The spectrum has no gap wider than 6 cm⁻¹.", "The remaining notes are on the crystal's structure and ground state.", "Without spin–orbit coupling, a narrow gap in r²SCAN of a compound of Sb, Te, Hg or Tl can be too wide as well as too narrow."]}, "run_times": {"this_property": ["r²SCAN single point (12 atoms, 256 k-points): 60 s on 4 vCPUs (AMD EPYC).", "r²SCAN single point, 96 runs: from 23 s (12 atoms, 256 k-points) to 83 s (24 atoms, 128 k-points) on 16 vCPUs, summing to 85 min.", "r²SCAN DFPT permittivity and Born charges with their ground state (12 atoms, 108 k-points, further k-points of its own for the field's response): 32 s on 16 vCPUs (AMD EPYC).", "phonopy, phonon spectrum and thermal properties from given force constants (12 atoms): 5 s on 4 vCPUs (AMD EPYC).", "phonopy, phonon density of states from given force constants (12 atoms): 3 s on 4 vCPUs (AMD EPYC).", "phonopy, phonon dispersion from given force constants (12 atoms): 3 s on 4 vCPUs (AMD EPYC).", "Together these used 23 vCPU-hours."]}}